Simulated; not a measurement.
{"formula": "Mg6Rh5Pt", "space_group": "Immm", "property": "plasma frequency and Fermi velocity", "method": {"name": "r²SCAN", "program": "The DFT code and BoltzTraP2 26.3.1", "known_error": "In our tests on 28 metals, its plasma frequencies missed the measured ones by 13% in the median and were mostly too high, most of all in the magnets Fe and FeSn, at 1.7 and 2.6 times the measured."}, "notes": ["BoltzTraP2 interpolated the bands from 4232 irreducible k-points. The sums over the Fermi surface are at 300 K, without spin–orbit coupling. The plasma frequency is Drude's, unscreened. All electrons are taken to have one mean free path λ, which isn't calculated. Correlations that make electrons heavier are left out."], "values": {"plasma_frequency_eV": 6.2, "rms_fermi_velocity_1e5_m_per_s": 7.38, "resistivity_times_mean_free_path_1e-16_ohm_m2": 9.83, "lowest_plasma_frequency_eV": 5.81, "highest_plasma_frequency_eV": 6.51, "resistivity_times_mean_free_path_along_best_axis_1e-16_ohm_m2": 8.88, "resistivity_times_mean_free_path_along_worst_axis_1e-16_ohm_m2": 11.2}, "structure": {"cell": {"a": 4.377, "b": 6.191, "c": 13.131}, "sites": [["Mg", "4g", 0, 0.2458, 0], ["Mg", "8l", 0, 0.2521, 0.3323], ["Rh", "2b", 0, 0.5, 0.5], ["Rh", "4i", 0, 0, 0.1676], ["Rh", "4j", 0.5, 0, 0.3347], ["Pt", "2c", 0.5, 0.5, 0]], "relaxed_in": "r²SCAN", "starting_structure": "a calculated one from the Alexandria database"}, "ground_state": {"method": "r²SCAN", "program": "dft", "energy_above_hull_meV_per_atom": 0, "magnetic_order": "none"}, "notes_on_the_results": {"notes": ["The plasma frequency is 6.51 eV along b, 6.25 along a and 5.81 along c, with a root mean square of 6.20. On their own k-mesh, these sums have 0.40 states per eV and atom at the Fermi level.", "The resistivity times λ is 8.88 × 10⁻¹⁶ Ω m² along b, 9.70 along a and 11.2 along c, with a harmonic mean of 9.83."]}, "run_times": {"this_property": ["r²SCAN single point with band energies, 13 runs (12 atoms, 243 k-points): from 5 s (bands at 77 k-points) to 36 s (bands at 1,058 k-points) on 16 vCPUs, summing to 4.5 min.", "BoltzTraP2, band interpolation and Boltzmann transport, 4 runs (12 atoms): from 10 s (9 bands, 192 irreducible k-points) to 17 s (9 bands, 1,331 irreducible k-points) on 4 vCPUs (AMD EPYC), summing to 51 s.", "BoltzTraP2, band interpolation and Boltzmann transport (12 atoms, 9 bands, 4,232 irreducible k-points): 64 s on 32 vCPUs (AMD EPYC).", "Together these used 1.8 vCPU-hours."]}}